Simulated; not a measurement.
{"formula": "KCaSnCl5", "space_group": "C2/c", "property": "Bader charges", "method": {"name": "r²SCAN+rVV10, with Bader's analysis of the density", "program": "our DFT code", "known_error": "In our tests on over 100 crystals, our DFT code's and VASP's mean charges of an element differed by 0.01 e in the median, and by about 0.3 e at most, in perchlorates, where our DFT code's match a calculation with all the electrons."}, "notes": ["Sites are numbered by element in the order of the structure's list, and are given only where an element's atoms differ by 0.05 e or more.", "A Bader charge is not an oxidation state: in a salt it's usually smaller, and in an alloy it also counts how the atoms share the space.", "Our own script averages the atoms' charges, and gives any maximum of the density on a bond between two like atoms of a non-metal or metalloid to those atoms.", "The values leave out spin–orbit coupling.", "The remaining notes are on the crystal's structure and ground state.", "The gap of a halide in r²SCAN+rVV10 is typically 25 to 35% too narrow, by our tests."], "structure": {"cell": {"a": 9.887, "b": 11.108, "c": 9.895, "beta": 113.61}, "sites": [["K", "4e", 0, 0.0792, 0.25], ["Ca", "4c", 0.25, 0.25, 0], ["Sn", "4e", 0, 0.4989, 0.25], ["Cl", "4e", 0, 0.7957, 0.25], ["Cl", "8f", 0.0321, 0.3291, 0.0855], ["Cl", "8f", 0.2007, 0.0217, 0.0735]], "relaxed_in": "r²SCAN+rVV10", "starting_structure": "a calculated one from the Alexandria database"}, "values": {"mean_charges_e": {"K": 0.88, "Ca": 1.6, "Sn": 1.31, "Cl": -0.76}, "charges_of_unlike_sites_e": {"Cl1": -0.81, "Cl2": -0.73, "Cl3": -0.77}, "mean_basin_volumes_Å3": {"K": 21.7, "Ca": 13.4, "Sn": 24.1, "Cl": 34.6}}, "ground_state": {"method": "r²SCAN+rVV10", "program": "our DFT code", "energy_above_hull_meV_per_atom": 79, "magnetic_order": "none"}, "notes_on_the_results": {"notes": ["The basins leave out 7% of the cell, where the density is under 0.001 electrons per bohr³."]}, "run_times": {"this_property": ["Our DFT code, r²SCAN+rVV10 single point with Bader charges (16 atoms, 96 k-points): 27 s on 16 vCPUs (Intel Xeon)."]}}